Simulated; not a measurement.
{"subject": "Diffusion of one Ga adatom on Pt(111)", "series": ["Adatoms on Pt(111), in which the adatom changes", "Ga adatoms on metals' close-packed faces, in which the substrate's metal changes"], "substrate": "The cell has Pt₆₄ and one adatom, in 11.10 × 11.10 Å at 60°, and is 22.3 Å high. It was cut from the fcc crystal (a = 3.926 Å in r²SCAN+rVV10), with close-packed rows along x, and its lowest 32 atoms are held. The clean slab was relaxed in each semilocal method, also from one random shake, which found nothing lower by over 0.02 eV. No other reconstruction was tried, whatever the real face does.", "method": {"r²SCAN+rVV10": "Plane-wave PAW in the DFT code, with a cutoff of 570 eV (the middle of a smooth one), 3 × 3 k-points centred on Γ, Gaussian smearing of 0.15 eV extrapolated to zero, and a dipole correction. Sites and saddles were run without spin, unless a test of each found a lower magnetic state. Each site and saddle is converged to 0.03 eV/Å on DFT's own forces, and each saddle's DFT curvature along its path is negative or nearly zero, unless a doubt says otherwise. Forces had an SCF tolerance of 1e-6 eV an atom, which is looser than the default. Each energy had the default, and the program's search for lower electronic states.", "PBEsol": "Converged in the same way at its own lattice constant (-0.2%), with a cutoff of 420 eV. Its points began at r²SCAN+rVV10's, and it had no search of its own for other sites or paths.", "RPBE": "Converged in the same way at its own lattice constant (+1.7%), with a cutoff of 420 eV. Its points began at r²SCAN+rVV10's, and it had no search of its own for other sites or paths.", "search": "The learned potential PET-MAD-S v1.6.0, corrected to this case's 12 r²SCAN+rVV10 points, proposed the structures. From 6 unlike places it found 2 sites and traced 1 path between sites, and 4 exchanges with one surface atom, of which DFT followed the lowest if it came within about 0.6 eV of the hops. Every energy here is DFT's, but which sites a saddle joins, and the stability of each point in other directions, rest on that corrected potential. An exchange that DFT didn't follow can still end far below the adatom's lowest site.", "left_out": "The energies have no zero-point or thermal part, and no spin–orbit coupling. The cell is neutral, and the surface has no defects but those named."}, "known_errors": ["Against 87 measured barriers on flat faces, mostly of metals, r²SCAN+rVV10's median error is 26% (0.08 eV), more often too high than too low, which misses our mark of 20%. Between cases that share an adatom or a substrate and differ by over 0.1 eV, it has the right order in 169 of 186 pairs, with a mean error of 47% of the mean difference. The measurements have errors too, and those of different laboratories sometimes differ severalfold. On the 67 that all three have, the median errors are 25% in r²SCAN+rVV10, 26% in PBEsol and 19% in RPBE.", "Against 26 measured adsorption energies of metal atoms, nearly all on metals, r²SCAN+rVV10's median error is 26% (0.53 eV; always guessing the measured median gives 15%), and it binds too strongly in 21. That misses our mark of 10%.", "A harder search from other starts, begun on another potential, was made for 24 random cases of this sort. It changed none of 31 barriers by over 0.03 eV, and 2 more had a value in only one of the searches. Rearranged structures are only met by chance, and it met one over 0.1 eV below the usual search's lowest in 1 of those cases. In one its lowest site was 1.6 eV (20%) higher.", "In 15 random cases on flat metals, two more layers with a finer k-mesh and more vacuum changed barriers by a mean of 0.01 eV (2% of their mean size) and at most 0.03 eV, and adsorption energies by a mean of 0.04 eV (1% or less of their mean size) and at most 0.14 eV. In 1 case the larger cell gave no barrier. In one more the two cells' lowest sites were unlike structures, 2.8 eV apart.", "In 11 random cases on flat metals, a wider cell changed barriers by a mean of 0.01 eV (3% of their mean size) and at most 0.07 eV, and adsorption energies by a mean of 0.04 eV (1% of their mean size) and at most 0.11 eV. In one more the two cells' lowest sites were unlike structures, 1.1 eV apart."], "meanings": "An adsorption energy is from the clean slab and the free atom, and is negative where the atom binds. A barrier for hopping is the highest saddle on the lowest route that was found from the adatom's lowest site to a copy of it, less that site's energy. A structure counts as rearranged, and not as a site, if an atom of the slab has left its place, or if the adatom lies over 2 Å below where it would touch the slab from above (by covalent radii).", "doubts": ["Some of these results are doubtful; see the notes after them."], "energies_eV": {"barrier for hopping, in the easiest direction": {"r²SCAN+rVV10": 0.185, "PBEsol": 0.172, "RPBE": 0.134}, "adsorption energy": {"r²SCAN+rVV10": -4.475, "PBEsol": -4.41, "RPBE": -3.585}}, "agreement_between_methods": ["The barrier for hopping spans 0.051 eV among these 3 methods, or 31% of their mean size.", "The adsorption energy spans 0.890 eV among these 3 methods, or 21% of their mean size.", "They agree on the sign of each energy that more than one of them gives."], "rates_per_second": {"about": "At 25, 100, 250 and 400 °C, for crossing one copy of that saddle from the site that its barrier counts from, by transition-state theory with no tunnelling or recrossing. Every method takes r²SCAN+rVV10's prefactors, which treat the adatom alone, on a held slab, as a quantum harmonic oscillator. The prefactors haven't been checked against measurements, and an error of 0.1 eV in a barrier changes a rate 49-fold at 25 °C and 5.6-fold at 400 °C.", "hopping, in the easiest direction": {"prefactor": "2.6e12, 2.6e12, 2.6e12, 2.6e12 (from vibrations of 3.2, 3.2 and 5.4 THz at the site, and 3.9 and 5.3 THz across the saddle)", "note": "The barrier is under 3 kT from 250 °C in RPBE, and from 400 °C in PBEsol. The motion is then no longer by separate hops, and the rate is only a scale.", "r²SCAN+rVV10": "2.0e9, 8.3e9, 4.3e10, 1.1e11", "PBEsol": "3.3e9, 1.3e10, 5.8e10, 1.4e11", "RPBE": "1.4e10, 4.1e10, 1.3e11, 2.6e11", "fastest_over_slowest": "7.3, 4.9, 3.1, 2.4"}}, "routes_in_r²SCAN+rVV10": {"barrier for hopping, in the easiest direction": "Routes of this height span the whole plane. On the corrected potential one of them has 2 moves, of 1.6 and 1.6 Å, and advances by (-1.4, -2.4) Å."}, "sites_and_saddles_in_r²SCAN+rVV10": {"lowest site": {"place": "an hcp hollow (above an atom of the second layer)", "nearest_neighbours_A": "3 Pt at 2.47", "height_over_the_clean_slab's_outermost_atom_A": 1.9, "most_displaced_atom_of_the_slab": "Pt, by 0.08 Å", "adatom's_Bader_charge_e": 0.63, "adatom's_Hirshfeld_moment_muB": 0.0, "change_in_the_work_function_eV": -0.38, "atoms_around_the_adatom_A": "Ga 0.00 0.00 0.00; Pt -1.44 0.83 -1.84; Pt 1.44 0.83 -1.84; Pt 0.00 -1.66 -1.84; Pt 0.00 3.23 -1.90; Pt -2.79 -1.61 -1.90; Pt 2.79 -1.61 -1.90; Pt 0.00 0.00 -4.15"}, "saddle of the hop": {"energy_over_the_lowest_site_eV": 0.185, "place": "a bridge", "nearest_neighbours_A": "2 Pt at 2.43", "height_over_the_clean_slab's_outermost_atom_A": 1.99, "most_displaced_atom_of_the_slab": "Pt, by 0.09 Å", "adatom's_Bader_charge_e": 0.61, "adatom's_Hirshfeld_moment_muB": 0.0, "change_in_the_work_function_eV": -0.38, "adatom's_rough_share_of_the_motion_along_the_path": 0.9, "atoms_around_the_adatom_A": "Ga 0.00 0.00 0.00; Pt 1.45 -0.01 -1.95; Pt -1.46 -0.01 -1.95; Pt 0.00 2.38 -1.93; Pt 0.00 -2.42 -1.95; Pt -2.79 2.40 -1.99; Pt 2.79 2.40 -1.99; Pt 2.79 -2.43 -2.00; Pt -2.79 -2.43 -2.00"}, "other site 1": {"energy_over_the_lowest_site_eV": 0.022, "place": "an fcc hollow (above no atom of the second layer)", "nearest_neighbours_A": "3 Pt at 2.48", "height_over_the_clean_slab's_outermost_atom_A": 1.94, "most_displaced_atom_of_the_slab": "Pt, by 0.09 Å", "adatom's_Bader_charge_e": 0.63, "adatom's_Hirshfeld_moment_muB": 0.0, "change_in_the_work_function_eV": -0.37, "atoms_around_the_adatom_A": "Ga 0.00 0.00 0.00; Pt 1.42 -0.82 -1.86; Pt 0.00 1.64 -1.86; Pt -1.42 -0.82 -1.86; Pt 2.80 1.61 -1.94; Pt -2.80 1.62 -1.95; Pt 0.00 -3.23 -1.94"}}, "clean_surface": {"work_function_eV": {"r²SCAN+rVV10": 5.83, "PBEsol": 5.81, "RPBE": 5.55}, "top_layer's_d_band_centre_from_the_Fermi_level_eV": {"r²SCAN+rVV10": {"Pt": -2.36}}}, "free_atom": {"moment_muB": {"r²SCAN+rVV10": 1.0, "PBEsol": 1.0, "RPBE": 1.0}}, "notes_on_the_results": {"doubts": ["For the lowest site, saddle of the hop, other site 1 and clean slab, the program warned in r²SCAN+rVV10 that it couldn't rule out a lower magnetic state."]}, "run_times": ["r²SCAN+rVV10 relaxation of a bulk metal in the DFT code (1 atoms): 10 s on 8 vCPUs (AMD EPYC).", "r²SCAN+rVV10 relaxation of a clean slab (64 atoms): 1,161 s on 16 vCPUs (AMD EPYC).", "search for sites and paths on the learned potential PET-MAD-S v1.6.0 (65 atoms): 145 s on 8 vCPUs (Intel Xeon).", "r²SCAN+rVV10 single points that steer the search in the DFT code, 2 runs (65 atoms): 11 to 22 s each on one H100.", "search for sites and paths on the learned potential PET-MAD-S v1.6.0, corrected to the DFT points so far, 2 runs (65 atoms): 106 to 234 s each on 8 vCPUs (AMD EPYC, Intel Xeon).", "r²SCAN+rVV10 points that settle a minimum, and its search for lower states, in the DFT code, 2 runs (65 atoms): 80 to 86 s each on one H100.", "r²SCAN+rVV10 points that settle a saddle, and its search for lower states, in the DFT code (65 atoms): 79 s on one H100.", "r²SCAN+rVV10 single point of a clean slab, with the search for lower states, in the DFT code (64 atoms): 1,027 s on 16 vCPUs (AMD EPYC).", "r²SCAN+rVV10 states of a free atom in the DFT code (1 atoms): 394 s on 8 vCPUs (Intel Xeon).", "r²SCAN+rVV10 single points for the adatom's vibrations in the DFT code, 2 runs (65 atoms): 24 to 25 s each on one H100.", "PBEsol relaxation of a bulk metal in the DFT code (1 atoms): 7 s on 8 vCPUs (AMD EPYC).", "PBEsol relaxation of a clean slab, 2 runs (64 atoms): 21 to 217 s each on 16 vCPUs (AMD EPYC).", "PBEsol single point of a clean slab, with the search for lower states, in the DFT code (64 atoms): 193 s on 16 vCPUs (AMD EPYC).", "PBEsol states of a free atom in the DFT code (1 atoms): 41 s on 8 vCPUs (AMD EPYC).", "PBEsol points that settle a minimum, and its search for lower states, in the DFT code, 2 runs (65 atoms): 36 s each on one H100.", "PBEsol points that settle a saddle, and its search for lower states, in the DFT code (65 atoms): 35 s on one H100.", "RPBE relaxation of a bulk metal in the DFT code (1 atoms): 8 s on 8 vCPUs (AMD EPYC).", "RPBE relaxation of a clean slab, 2 runs (64 atoms): 15 to 217 s each on 16 vCPUs (AMD EPYC).", "RPBE single point of a clean slab, with the search for lower states, in the DFT code (64 atoms): 237 s on 16 vCPUs (AMD EPYC).", "RPBE states of a free atom in the DFT code (1 atoms): 42 s on 8 vCPUs (AMD EPYC).", "RPBE points that settle a minimum, and its search for lower states, in the DFT code, 2 runs (65 atoms): 30 to 33 s each on one H100.", "RPBE points that settle a saddle, and its search for lower states, in the DFT code (65 atoms): 33 s on one H100."]}